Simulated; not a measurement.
{"formula": "Ba4Zr3TiO12", "space_group": "I4mm", "property": "core-level shift in X-ray photoemission", "of": {"line": "Zr 3d", "reference": "zirconium, in space group 194"}, "method": {"name": "r²SCAN without spin–orbit coupling, with a core electron taken out of one atom in a supercell of 40 atoms, and the valence electrons relaxed (ΔSCF). Our own script subtracts the reference crystal's result", "program": "VASP 6.6.1, with our DFT code and pydefect 0.10.1 for a charged supercell's images", "known_error": "In our tests on 16 lines of oxides with a gap, 11 shifts were 0.4 to 1.5 eV above the measured ones, by 1.1 on average, and the others, which were Ti's and those of the narrow-gap Bi₂O₂Se, were up to 0.8 below them."}, "notes": ["The hole leaves the supercell charged. The screening part includes a correction of +0.52 eV for its periodic images, with the electrons' permittivity of 4.7 to 4.8 that our DFT code gives in r²SCAN.", "Counted from the valence band's top, as the known error's measurements of such crystals are too, a shift tells as much of that top as of the atom's charge. Counted from the Fermi level, as most spectra are, the line would lie higher by up to that top's real distance from the conduction band. The top is r²SCAN's, whose error differs between kinds of state, so a small shift between two crystals with unlike tops may be the functional's.", "The sites of Zr are numbered as the structure lists them, and a value without a site is the mean over its atoms.", "A positive shift is a higher binding energy than the reference's. The initial-state part is from the level's depth in the ground state, and the screening part is positive where the hole is screened less well than in the reference. Satellites, vibrations and surfaces are left out.", "The level's depth is from the crystal's own cell, and the screening part from two runs of the supercell with the same settings, with the hole and without. There the hole's atom is a species of its own, and the others may have softer PAW files.", "The reference was calculated at its measured structure.", "The remaining notes are on the crystal's structure and ground state.", "In a wide-gap oxide of Ti, V, Nb, Ta, Mo or W, the gap in r²SCAN is typically 0 to 15% below the measured edge of absorption, by our tests."], "values": {"binding_energy_from_the_valence_band_top_eV": 179.23, "binding_energy_shift_eV": 0.43, "initial_state_part_eV": -1.75, "screening_part_eV": 2.18, "binding_energy_from_the_valence_band_top_by_site_eV": {"Zr1": 179.2, "Zr2": 179.24}, "binding_energy_shift_by_site_eV": {"Zr1": 0.4, "Zr2": 0.44}, "initial_state_part_by_site_eV": {"Zr1": -1.78, "Zr2": -1.73}, "screening_part_by_site_eV": {"Zr1": 2.18, "Zr2": 2.17}, "counted_from": "the valence band's top", "reference_counted_from": "the Fermi level"}, "structure": {"cell": {"a": 8.302, "c": 8.323}, "sites": [["Ba", "8c", 0.2495, 0.2495, 0], ["Zr", "2a", 0, 0, 0.2465], ["Zr", "4b", 0, 0.5, 0.2521], ["Ti", "2a", 0, 0, 0.7446], ["O", "2a", 0, 0, -0.0012], ["O", "2a", 0, 0, 0.5141], ["O", "4b", 0, 0.5, 0.0032], ["O", "8d", 0.2421, 0, 0.7533], ["O", "8d", 0.25, 0, 0.2558]], "relaxed_in": "r²SCAN", "starting_structure": "an ordered model of a disordered alloy, made by putting other elements into a structure from the Materials Project or the Crystallography Open Database and relaxing it with the learned potential PET-OMat"}, "ground_state": {"method": "r²SCAN", "program": "our DFT code", "energy_above_hull_meV_per_atom": 10, "magnetic_order": "none"}, "run_times": {"this_property": ["Our DFT code, r²SCAN DFPT permittivity and Born charges with their ground state (20 atoms, 32 k-points, further k-points of its own for the field's response): 21 s on 16 vCPUs (AMD EPYC).", "pydefect, image-charge correction: 3 s on 4 vCPUs (AMD EPYC).", "Its runs, timed or not, include those on its reference."]}}